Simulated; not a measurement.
{"material": "amorphous SiO₂/largely crystalline HfO₂ with an oxide layer of 50% Nd and 50% U, at 3.6×10¹⁴ cations/cm²", "family": "thinner and thicker dipole layers between amorphous silica and largely crystalline hafnia", "design": {"dopant": "U", "codopant": "Nd", "share": 50, "cations": 4}, "added_cations_1e14_per_cm2": {"Nd": 1.81, "U": 1.81}, "method": "Learned potentials made this structure. NEP89 quenched the two films, and PET-MAD relaxed them, and then, with every mass set to 25 u, melted the middle of the stack at 5000 K, held it at 3200 K for 4.5 ps, cooled it to 1400 K in 9 ps and then to 100 K, and relaxed it. r²SCAN in our DFT code at 500 eV (PAW, Γ point, dipole correction) then relaxed it for up to 12 steps, towards 0.12 eV/Å. Atoms tagged 0 stayed where the potentials put them, and those tagged 2 moved as one body. The undoped stacks' and crystalline oxides' values were calculated beforehand in our DFT code, with the same PAW files. A threshold shift is the vacuum step of a blank, which is the same stack with a layer of HfO₂, less this stack's. The learned potential is poor for open 4f shells, so it melted La in place of Nd, and only the DFT relaxation tells the two apart. There Nd is trivalent, with its 4f electrons held in the core, so their levels are left out of the gap. The blank's layer has as many cations as this one. What HSE06 adds to the blank is taken from a blank with eight. No cell was tested for whether bonds still join the silica to the hafnia.", "check_against_measurements": "At this dose the method failed its check. With La, Al and Y, mean shifts from the blank were 0.165 V off, where predicting no shift gives 0.166, though the three came out in the measured order. From the stack with no layer, which wasn't the check's zero, they were 0.05 V off. The measured values were interpolated or scaled from other doses, and the other elements and quantities are unchecked at this one. No measured shift was compared for Nd. No measured shift was compared for U.", "limits": "There is no silicon channel, gate metal or fixed charge, and the layer was put at the interface by hand. The potentials have no explicit long-range electrostatics. PET-MAD's energies favour large dipoles more than r²SCAN's do, so it probably exaggerates differences between layers. The slab's free faces can set its gap. The melt's height is fixed by an assumed volume for each oxide, which the added thickness mostly repeats.", "note": "This is one small glass. Its step scatters from glass to glass by 0.6 to 1.2 V, depending on the layer, so only the mean of many is a prediction. A state's shares are as our DFT code divides it among the atoms, and another division would give other shares.", "caution": "Some of these results are doubtful; see the notes after them.", "zero_of_the_shifts": "The blank only adds HfO₂ to HfO₂, which should shift nothing, yet its vacuum step lies 0.21 ± 0.05 V from that of the stack with no layer, for an unknown cause. So the zero of these shifts is unsure by about that much, and those from the blank were mostly more negative than the measured ones.", "threshold_shift_of_all_cells_V": {"mean": -0.228, "standard_error": 0.063, "cells": 125, "mean_from_the_stack_with_no_layer": -0.016}, "r2SCAN": {"vacuum_step_hafnia_less_silica_eV": -0.887, "slab_gap_eV": 1.985, "highest_filled_state_shares": {"O": 0.94, "Si": 0.0, "Hf": 0.06, "Nd": 0.0, "U": 0.0}, "lowest_empty_state_shares": {"O": 0.1, "Si": 0.0, "Hf": 0.0, "Nd": 0.0, "U": 0.9}, "threshold_shift_V": -0.426, "largest_force_left_eV_per_angstrom": 0.112, "dopants": {"Nd": {"effective_coordination_number": 4.74, "oxygen_bond_angstrom": 2.396, "share_of_its_oxygens_on_Si": 0.1, "share_of_its_oxygens_on_Hf": 0.8}, "U": {"effective_coordination_number": 4.59, "oxygen_bond_angstrom": 2.04, "share_of_its_oxygens_on_Si": 0.2, "share_of_its_oxygens_on_Hf": 0.5}}, "Si_O_Si_bridges": 42, "oxygens_on_one_Si": 12, "O_O_bonds": 0}, "structure_from_the_learned_potentials": {"cell_angstrom": [10.5, 10.5, 28.0], "elements": "O Si O Si O O O Si Si Si Si O O O O O O O Si O O O O O O O O Si Si O O O Si Si Si Si O O O O O Si O Si Si O O Si O O O Si Si Si O O Si O O O O O O O O O O Si Si O O Si O O O O Hf O Hf O Hf O O O O O O O Hf O O O O Hf O Hf Hf Hf Hf Hf O O O O O O O O Hf Hf O O O O O O O O Hf Hf O O Hf O Hf O O Hf O Hf O Hf O O Hf O Hf O Hf Hf O Hf O O O O O Nd O O O O O Nd O U U", "tags": "1110001101110111100011001101110100101100111100011110000000010000010000011221121111111212211212212211222212111121112221121222222221121121221211221111111111111", "positions_angstrom": [[7.373, 2.268, 14.579], [4.014, 0.74, 15.455], [6.513, 2.716, 9.652], [8.991, 2.382, 6.221], [5.299, 9.043, 7.12], [9.316, 6.219, 5.135], [10.242, 9.066, 14.685], [8.751, 1.486, 11.198], [4.609, 7.704, 7.703], [0.856, 5.125, 10.134], [7.082, 3.856, 10.687], [2.791, 2.051, 10.452], [9.418, 9.768, 7.482], [9.704, 1.168, 14.106], [7.356, 5.223, 9.82], [1.033, 9.31, 12.248], [4.143, 5.17, 9.578], [3.86, 3.095, 8.008], [1.38, 1.75, 6.58], [6.755, 5.609, 5.127], [0.204, 2.899, 19.258], [4.304, 7.679, 9.335], [10.026, 8.776, 5.134], [5.055, 3.831, 5.868], [5.999, 4.295, 11.827], [8.615, 1.093, 9.654], [8.08, 2.36, 7.575], [3.592, 6.548, 10.281], [6.899, 2.786, 18.118], [10.249, 7.656, 17.058], [10.437, 7.407, 7.332], [0.919, 4.086, 11.444], [5.292, 5.45, 5.801], [2.692, 6.386, 6.152], [2.622, 0.91, 9.293], [8.342, 5.941, 8.76], [4.24, 6.404, 11.776], [9.898, 5.612, 9.544], [0.071, 2.704, 6.493], [8.96, 0.892, 5.516], [1.694, 4.134, 9.172], [2.136, 2.928, 11.697], [1.944, 6.422, 10.33], [0.488, 9.827, 10.816], [9.948, 10.167, 5.984], [8.339, 5.241, 7.32], [8.464, 3.611, 5.302], [7.389, 1.63, 8.794], [7.55, 0.872, 12.056], [1.774, 10.21, 9.934], [8.463, 3.148, 11.309], [4.161, 2.634, 6.486], [5.199, 0.071, 7.635], [8.218, 5.172, 5.701], [0.951, 0.298, 5.982], [2.693, 2.35, 5.814], [10.4, 7.28, 5.702], [2.547, 5.174, 7.245], [3.906, 0.121, 8.613], [10.146, 8.822, 9.822], [8.208, 7.57, 8.601], [5.4, 6.366, 7.168], [3.919, 6.022, 5.118], [6.625, 0.3, 8.342], [1.715, 1.569, 8.143], [10.18, 0.689, 11.419], [4.995, 1.237, 6.509], [9.597, 8.398, 8.332], [3.162, 4.442, 8.573], [3.12, 7.67, 7.046], [1.366, 6.71, 5.3], [4.598, 4.894, 12.423], [4.561, 5.222, 14.015], [1.844, 9.747, 22.878], [1.845, 6.249, 22.882], [1.5, 3.309, 15.391], [3.991, 4.542, 18.716], [1.842, 2.746, 22.879], [3.254, 0.676, 18.817], [0.156, 6.262, 19.22], [1.262, 2.825, 17.456], [5.041, 8.059, 17.042], [10.428, 4.669, 17.159], [7.546, 8.051, 17.548], [0.003, 9.651, 19.285], [4.249, 4.499, 20.869], [7.464, 4.189, 17.367], [9.498, 4.504, 20.868], [2.995, 7.997, 22.454], [5.374, 9.72, 19.203], [2.663, 9.309, 18.954], [9.502, 7.996, 20.869], [5.405, 6.226, 19.167], [2.991, 0.997, 22.451], [6.77, 0.999, 21.065], [1.256, 6.266, 17.376], [0.409, 9.747, 21.349], [5.66, 6.248, 21.353], [4.052, 8.0, 18.828], [9.223, 8.074, 18.768], [9.495, 1.003, 20.866], [1.524, 4.499, 21.064], [9.535, 9.751, 22.817], [9.533, 2.751, 22.819], [6.659, 1.467, 17.256], [9.537, 6.248, 22.824], [4.064, 2.37, 15.325], [5.303, 10.403, 14.841], [0.937, 0.216, 13.69], [9.212, 4.475, 18.782], [6.774, 4.5, 21.063], [1.419, 0.904, 17.962], [4.182, 0.393, 17.068], [2.82, 6.406, 18.715], [4.245, 0.998, 20.869], [7.096, 6.248, 22.882], [4.286, 9.75, 22.826], [3.393, 3.846, 12.208], [6.491, 9.948, 17.49], [8.24, 0.999, 22.45], [2.608, 6.475, 15.708], [4.286, 6.246, 22.822], [8.245, 7.998, 22.453], [1.529, 7.998, 21.063], [2.991, 4.496, 22.453], [7.093, 2.75, 22.88], [6.776, 7.997, 21.065], [5.656, 2.75, 21.352], [7.095, 9.747, 22.879], [9.715, 0.954, 18.696], [8.211, 2.592, 19.081], [5.657, 9.747, 21.354], [5.611, 3.125, 19.074], [8.172, 10.133, 18.613], [0.406, 2.749, 21.35], [6.844, 6.826, 15.435], [8.243, 4.499, 22.452], [1.52, 0.998, 21.062], [3.378, 4.25, 15.466], [0.408, 6.25, 21.353], [9.86, 2.043, 16.899], [6.593, 6.189, 17.428], [4.251, 8.004, 20.872], [4.283, 2.748, 22.821], [2.997, 2.722, 18.818], [2.468, 4.489, 17.314], [4.872, 4.941, 16.871], [9.633, 3.365, 15.019], [8.131, 6.156, 18.853], [7.642, 9.12, 13.563], [1.664, 1.891, 12.816], [2.64, 0.067, 14.834], [7.934, 9.878, 15.905], [4.454, 7.581, 14.91], [9.408, 6.208, 14.731], [7.495, 0.465, 14.13], [8.768, 7.924, 15.218]]}, "structure_after_r2SCAN": {"cell_angstrom": [10.5, 10.5, 28.0], "elements": "O Si O Si O O O Si Si Si Si O O O O O O O Si O O O O O O O O Si Si O O O Si Si Si Si O O O O O Si O Si Si O O Si O O O Si Si Si O O Si O O O O O O O O O O Si Si O O Si O O O O Hf O Hf O Hf O O O O O O O Hf O O O O Hf O Hf Hf Hf Hf Hf O O O O O O O O Hf Hf O O O O O O O O Hf Hf O O Hf O Hf O O Hf O Hf O Hf O O Hf O Hf O Hf Hf O Hf O O O O O Nd O O O O O Nd O U U", "tags": "1110001101110111100011001101110100101100111100011110000000010000010000011221121111111212211212212211222212111121112221121222222221121121221211221111111111111", "positions_angstrom": [[7.597, 2.159, 14.674], [4.222, 0.626, 15.489], [6.505, 2.703, 9.641], [8.991, 2.382, 6.221], [5.299, 9.043, 7.12], [9.316, 6.219, 5.135], [10.484, 8.893, 14.71], [8.795, 1.494, 11.181], [4.609, 7.704, 7.703], [0.865, 5.105, 10.152], [7.099, 3.842, 10.659], [2.818, 2.052, 10.441], [9.418, 9.768, 7.482], [9.888, 1.056, 14.196], [7.35, 5.216, 9.801], [1.03, 9.321, 12.229], [4.154, 5.16, 9.571], [3.86, 3.095, 8.008], [1.38, 1.75, 6.58], [6.755, 5.609, 5.127], [0.485, 2.751, 19.301], [4.31, 7.665, 9.338], [10.026, 8.776, 5.134], [5.055, 3.831, 5.868], [6.032, 4.263, 11.811], [8.587, 1.058, 9.659], [8.08, 2.36, 7.575], [3.61, 6.528, 10.292], [7.178, 2.62, 18.157], [10.535, 7.513, 17.086], [10.437, 7.407, 7.332], [0.955, 4.047, 11.451], [5.292, 5.45, 5.801], [2.692, 6.386, 6.152], [2.626, 0.909, 9.292], [8.342, 5.941, 8.76], [4.282, 6.366, 11.776], [9.906, 5.604, 9.556], [0.071, 2.704, 6.493], [8.96, 0.892, 5.516], [1.694, 4.134, 9.164], [2.176, 2.898, 11.709], [1.964, 6.395, 10.36], [0.499, 9.855, 10.802], [9.948, 10.167, 5.984], [8.339, 5.241, 7.32], [8.464, 3.611, 5.302], [7.389, 1.624, 8.791], [7.673, 0.86, 12.132], [1.8, 10.192, 9.923], [8.486, 3.147, 11.254], [4.161, 2.634, 6.486], [5.199, 0.071, 7.635], [8.218, 5.172, 5.701], [0.951, 0.298, 5.982], [2.693, 2.35, 5.814], [10.4, 7.28, 5.702], [2.547, 5.174, 7.245], [3.906, 0.121, 8.613], [10.156, 8.832, 9.816], [8.208, 7.57, 8.601], [5.4, 6.366, 7.168], [3.919, 6.022, 5.118], [6.625, 0.3, 8.342], [1.715, 1.569, 8.143], [10.244, 0.753, 11.344], [4.995, 1.237, 6.509], [9.597, 8.398, 8.332], [3.162, 4.442, 8.573], [3.12, 7.67, 7.046], [1.366, 6.71, 5.3], [4.644, 4.863, 12.42], [4.707, 5.16, 14.014], [2.138, 9.588, 22.93], [2.14, 6.09, 22.934], [1.682, 3.236, 15.417], [4.26, 4.392, 18.756], [2.137, 2.588, 22.931], [3.524, 0.536, 18.868], [0.431, 6.11, 19.26], [1.52, 2.659, 17.493], [5.354, 7.93, 17.126], [10.664, 4.514, 17.214], [7.891, 7.863, 17.503], [0.296, 9.48, 19.332], [4.544, 4.341, 20.921], [7.754, 4.006, 17.374], [9.793, 4.346, 20.92], [3.289, 7.839, 22.506], [5.676, 9.56, 19.257], [2.956, 9.174, 19.061], [9.797, 7.838, 20.921], [5.686, 6.079, 19.215], [3.286, 0.839, 22.503], [7.064, 0.841, 21.117], [1.518, 6.106, 17.411], [0.703, 9.588, 21.401], [5.954, 6.09, 21.405], [4.323, 7.852, 18.898], [9.53, 7.906, 18.814], [9.79, 0.845, 20.918], [1.818, 4.341, 21.116], [9.83, 9.592, 22.869], [9.828, 2.593, 22.871], [6.913, 1.282, 17.328], [9.831, 6.09, 22.876], [4.263, 2.262, 15.396], [5.497, 10.29, 14.835], [1.118, 0.146, 13.739], [9.479, 4.318, 18.858], [7.068, 4.342, 21.115], [1.678, 0.749, 18.024], [4.398, 0.238, 17.09], [3.098, 6.265, 18.737], [4.54, 0.84, 20.921], [7.391, 6.09, 22.934], [4.581, 9.591, 22.878], [3.428, 3.823, 12.233], [6.789, 9.766, 17.562], [8.535, 0.841, 22.502], [2.862, 6.312, 15.769], [4.581, 6.088, 22.874], [8.54, 7.839, 22.505], [1.823, 7.84, 21.115], [3.286, 4.338, 22.505], [7.387, 2.592, 22.932], [7.071, 7.839, 21.117], [5.95, 2.591, 21.404], [7.389, 9.589, 22.931], [10.0, 0.781, 18.761], [8.479, 2.431, 19.135], [5.951, 9.589, 21.406], [5.9, 3.006, 19.1], [8.471, 9.934, 18.662], [0.701, 2.591, 21.402], [7.054, 6.684, 15.453], [8.538, 4.341, 22.504], [1.815, 0.84, 21.114], [3.558, 4.15, 15.497], [0.703, 6.091, 21.405], [10.111, 1.884, 16.976], [6.855, 6.023, 17.484], [4.546, 7.846, 20.924], [4.577, 2.59, 22.873], [3.27, 2.573, 18.87], [2.716, 4.327, 17.369], [5.129, 4.832, 16.91], [9.773, 3.268, 15.216], [8.391, 5.993, 18.902], [7.915, 9.024, 13.604], [1.753, 1.822, 12.814], [2.826, 0.014, 14.852], [8.197, 9.753, 15.935], [4.791, 7.397, 15.013], [9.612, 6.006, 14.877], [7.716, 0.358, 14.183], [9.014, 7.774, 15.288]]}, "notes_on_the_results": {"known_limit": "Where our DFT code holds a lanthanide's 4f shell in the core, it uses pslibrary's PAW files with an added f projector. That projector was set by agreement with VASP, so a repeat in VASP isn't wholly independent. "}, "run_times": ["melt and quench of 2 cells with the learned potential PET-MAD, 64 runs (157 atoms): 1,991 to 5,179 s each on 4 vCPUs (AMD EPYC, Intel Xeon).", "r²SCAN relaxation in our DFT code, 126 runs (157 atoms): 367 to 2,082 s each on 16 vCPUs (AMD EPYC, Intel Xeon).", "HSE06 single point in our DFT code, 4 runs (157 atoms): 545 to 947 s each on 16 vCPUs (AMD EPYC)."]}